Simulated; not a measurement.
{"formula": "BaPdAuZn", "space_group": "R3m", "property": "optical response and colour of a metal", "method": {"name": "r²SCAN", "program": "dft", "known_error": "In our tests on 21 metals, its reflectance near 633 nm missed the measured one by 4 percentage points in the median, but by 19 to 28 in copper, TiN and AuAl₂, and in an earlier test by 38 in VN."}, "notes": ["The spectrum is that of independent particles, without local fields or spin–orbit coupling. The free electrons' damping isn't calculated, but taken as 0.1 eV. The transitions between bands are smeared by 0.1 eV, and their lifetimes, which would smooth peaks and dips, are left out.", "A reflectance is a flat surface's at normal incidence, and the colour is that of its mirror reflection in daylight. They and ε are means over polarisations. The film is free-standing and has that mean ε, and the sunlight is AM1.5G. The sphere is far smaller than the wavelength, and a value for a range is a mean over photon energy. The dip is the lowest clear local minimum from 390 to 750 nm, and its place is only rough.", "r²SCAN puts the filled d bands of Au too high, so any transitions from them begin too low, in a true metal by some tenths of an eV.", "The lowest plasmon is taken as the first energy at which ε₁ rises through zero with an ε₂ under 2, or under 5 if that zero is sharp. The strongest peak of energy loss can lie far higher."], "values": {"unscreened_plasma_energy_of_free_electrons_eV": 4.27, "least_unscreened_plasma_energy_over_polarisations_eV": 2.35, "polarisation_of_plasmon_and_onset": "across c", "lowest_plasmon_eV": 7.86, "interband_onset_eV": null, "reflectance_percent": {"450 nm": 42, "550 nm": 53, "633 nm": 59, "650 nm": 60}, "permittivity_at_633_nm": {"ε1": -6.8, "ε2": 8.8}, "dip_in_reflectance": {"wavelength_nm": 460, "reflectance_percent": 41}, "interband_ε2": {"0.5 eV": 55, "0.75 eV": 59, "1 eV": 34, "1.25 eV": 21, "1.5 eV": 15, "2 eV": 8.3, "3 eV": 8.2, "5 eV": 4.5}, "plasmonic_quality_−ε1/ε2_at_633_nm": 0.77, "colour_CIELAB": {"L*": 78, "a*": 1, "b*": 10, "C*": 10}, "sunlight_absorbed_by_an_opaque_piece_percent": 39, "daylight_through_a_10_nm_film_percent": 45, "width_of_hyperbolic_range_eV": 0.0, "absorption_of_a_small_sphere_in_water_um2_per_um3": {"400 to 700 nm": 26, "700 to 1350 nm": 6.0}, "mean_interband_ε2_from_800_to_2500_nm": 37}, "structure": {"cell": {"a": 4.495, "c": 16.758}, "sites": [["Ba", "3a", 0, 0, 0], ["Pd", "3a", 0, 0, 0.1976], ["Au", "3a", 0, 0, 0.8004], ["Zn", "3a", 0, 0, 0.5081]], "relaxed_in": "r²SCAN", "starting_structure": "a calculated one from the Alexandria database"}, "ground_state": {"method": "r²SCAN", "program": "dft", "energy_above_hull_meV_per_atom": 70, "magnetic_order": "none"}, "notes_on_the_results": {"notes": ["The free electrons' plasma energy is 4.27 eV (5.0 across c and 2.4 along c). The plasmon is given for light polarised across c, where the crystal conducts best. That polarisation's ε₁ first rises through zero at 6.44 eV, but with an ε₂ of 2.1 that is too damped to count as a plasmon. With such a loss a zero counts only if its width is under a fifth of its energy, and this one's width is 2.37 eV. The lowest zero that is sharp, or has little loss, is the plasmon at 7.86 eV. By axis, the lowest plasmons are: 7.86 eV (a zero at 6.44 eV is too damped) across c and none under 8 eV (a zero at 0.39 eV is too damped) along c.", "Up to 8 eV, the mean ε₂ of the transitions between bands has local peaks of 63 at 0.6 eV, 9.2 at 2.9 eV, 4.8 at 4.8 eV and 3.3 at 7.2 eV. For light polarised across c, the ε₂ of the transitions between bands is already over 1 at 0.3 eV, the lowest energy that is looked at, so no onset is given. A clear window, in which it stays under 1 just above the plasmon, is looked for only where the plasmon lies under 5 eV.", "At 633 nm, by axis, ε is −12 + 9.3i across c and 2.5 + 8.0i along c. Depending on the polarisation, it reflects 72% across c and 34% along c, a contrast of 39 points by the unrounded values.", "Between 0.5 and 5 eV, a small sphere of it in water absorbs with its most prominent peak at 3.98 eV, where its cross-section for each volume is 89 μm² per μm³ and ε is −2.8 + 3.6i for the polarisation that absorbs most. The sphere's plasmon needs ε₁ near −3.5 and a small ε₂.", "From 1.59 eV to 6.44 eV, ε₁ is negative for one polarisation and positive for another, and that is the widest of several such stretches. But to count as hyperbolic it has to be larger in size than ε₂ in both, and no such range is 0.05 eV wide. Within that stretch it comes nearest at 4.17 eV, where ε is −2.1 + 3.4i across c and 2.9 + 4.6i along c."]}, "run_times": {"this_property": ["r²SCAN single point with independent-particle optics (4 atoms, 675 k-points, 68 bands, k·p interpolation between the k-points): 48 s on 4 vCPUs (AMD EPYC)."]}}